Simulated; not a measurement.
{"material": "amorphous Al₂Hf₂O₇ on InGaAs₂", "family": "amorphous insulators on silicon, germanium and other cubic channels", "design": {"channel": "InGaAs2", "host": "Al", "guest": "Hf", "share": 0.5, "nitrogen": 0}, "what": "one cell of amorphous Al₂Hf₂O₇", "formula": "Al20Hf20O70", "method": "Quenched from the melt with the learned potential PET-MAD, which also gave the vibrations, and relaxed with its cell in r²SCAN (our DFT code). The gap with vibrations is from one snapshot, so its difference from the gap at rest is noisy. A gap is at Γ. It passes over one filled level for every 20 anions, and up to as many empty ones that are spread over fewer than ten atoms. The optical permittivity is from r²SCAN in VASP.", "check_against_measurements": {"summary": "This method failed its check, against internal photoemission from one group on 12 channels and photoemission from seven groups on silicon. Between channels, a change in the insulator's conduction edge over the channel's valence edge was 0.68 eV off (root mean square), where 0.5 was allowed and predicting no change gives 0.70. A change of insulator was 0.69 eV off for electrons, against 0.64, and 0.87 for holes, against 0.92. Without silica, both were about twice as far off as predicting no change. Against internal photoemission, the conduction edges of insulators other than silica lay 0.5 eV too low on silicon, on average, and 0.5 eV too high on germanium. Barriers for holes were 0.7 eV too high on average, and Al₂O₃'s and HfO₂'s on silicon 0.9 to 2.3 eV too high. Nine of the alloy channels weren't compared, SiGe among them. The channel's gap, which the barrier for electrons subtracts, is unchecked, as are the density, the permittivity and the bonds.", "properties": {}}, "caveats": ["By our own rule, a cell is partly crystallised if its cations' strongest Bragg peak is over half a perfect crystal's. Glassy ones have 0.15 to 0.4 of it, and some lie between.", "The hybrid's gaps of these glasses can miss those of real films by about 2 eV either way. Silica's is 9.9 eV against a measured 8.9 (Afanas'ev and Stesmans, 2000)."], "quench_ps": 14.1, "partly_crystallised": false, "density_g_cm3": 6.519, "optical_permittivity_zz": 3.505, "gap_ev": {"r2scan": 4.576, "hse06": 5.682, "dielectric_dependent_pbe0": 6.777, "dielectric_dependent_pbe0_with_vibrations": 6.421}, "cations": {"Al": {"anions_around": 4.6, "median_bond_angstrom": 1.815}, "Hf": {"anions_around": 6.35, "median_bond_angstrom": 2.115}}, "largest_force_left_ev_angstrom": 0.037, "structure_from_learned_potential": {"lattice_angstrom": [[11.036, 0.0, 0.0], [0.0, 11.036, 0.0], [0.0, 0.0, 11.036]], "sites_fractional": [["O", 0.7897, 0.9467, 0.4984], ["Al", 0.3722, 0.7239, 0.5719], ["O", 0.2837, 0.335, 0.6188], ["O", 0.3366, 0.0186, 0.5302], ["Al", 0.2966, 0.623, 0.3281], ["O", 0.9451, 0.7298, 0.4092], ["Al", 0.583, 0.5621, 0.7126], ["O", 0.4333, 0.1219, 0.056], ["O", 0.0839, 0.3638, 0.706], ["Hf", 0.9941, 0.028, 0.1687], ["O", 0.9115, 0.0365, 0.7267], ["Hf", 0.6039, 0.2804, 0.703], ["O", 0.1834, 0.1286, 0.6639], ["Hf", 0.0822, 0.4741, 0.867], ["O", 0.6727, 0.5755, 0.8419], ["O", 0.9952, 0.4626, 0.0376], ["O", 0.8074, 0.8471, 0.8854], ["Hf", 0.6558, 0.6734, 0.2526], ["Al", 0.1458, 0.2095, 0.0468], ["O", 0.6423, 0.5259, 0.136], ["O", 0.1946, 0.1858, 0.3542], ["Al", 0.4669, 0.8825, 0.3595], ["Al", 0.6426, 0.6008, 0.9941], ["O", 0.2747, 0.8251, 0.0951], ["Hf", 0.4953, 0.4377, 0.2058], ["O", 0.7088, 0.1944, 0.3859], ["O", 0.7717, 0.0671, 0.9598], ["O", 0.0441, 0.6704, 0.8848], ["Al", 0.4082, 0.3718, 0.8994], ["Hf", 0.524, 0.0131, 0.5763], ["O", 0.126, 0.2824, 0.9061], ["O", 0.5321, 0.2435, 0.2188], ["Hf", 0.1329, 0.8335, 0.9605], ["O", 0.5908, 0.4076, 0.3654], ["O", 0.6141, 0.7487, 0.0745], ["Hf", 0.6271, 0.2075, 0.0495], ["O", 0.4406, 0.6431, 0.6976], ["Hf", 0.4257, 0.0728, 0.8875], ["O", 0.7643, 0.3105, 0.0771], ["Hf", 0.7262, 0.0139, 0.3166], ["O", 0.0108, 0.5247, 0.551], ["Al", 0.687, 0.483, 0.4637], ["Hf", 0.2903, 0.1876, 0.5064], ["O", 0.089, 0.8973, 0.2693], ["O", 0.6268, 0.4537, 0.6033], ["O", 0.4956, 0.2095, 0.55], ["O", 0.775, 0.3056, 0.7271], ["Hf", 0.3518, 0.1501, 0.2098], ["Hf", 0.1901, 0.4805, 0.5712], ["O", 0.4917, 0.6214, 0.2818], ["O", 0.3188, 0.483, 0.2494], ["O", 0.5308, 0.9248, 0.9531], ["O", 0.6495, 0.0517, 0.1539], ["Al", 0.345, 0.6086, 0.8277], ["O", 0.8363, 0.91, 0.1818], ["O", 0.1846, 0.0685, 0.1264], ["O", 0.1858, 0.5888, 0.7239], ["O", 0.4703, 0.6183, 0.9511], ["O", 0.3135, 0.595, 0.4891], ["O", 0.0037, 0.9692, 0.9866], ["O", 0.1293, 0.6315, 0.3061], ["O", 0.37, 0.9828, 0.2695], ["O", 0.3288, 0.7814, 0.3305], ["Al", 0.913, 0.3384, 0.116], ["O", 0.9056, 0.207, 0.5371], ["O", 0.2964, 0.7516, 0.8811], ["Al", 0.5538, 0.2465, 0.3868], ["Hf", 0.8327, 0.6711, 0.8109], ["Al", 0.0187, 0.747, 0.2645], ["O", 0.5738, 0.1938, 0.8662], ["O", 0.9181, 0.5019, 0.7823], ["O", 0.1396, 0.4155, 0.4029], ["O", 0.7201, 0.634, 0.4221], ["O", 0.3433, 0.2352, 0.8367], ["O", 0.0388, 0.742, 0.0998], ["Al", 0.8261, 0.0792, 0.6064], ["Hf", 0.9831, 0.5199, 0.3684], ["Al", 0.0993, 0.7297, 0.7103], ["Hf", 0.4302, 0.7857, 0.0069], ["O", 0.4828, 0.8299, 0.5157], ["O", 0.2607, 0.9931, 0.8888], ["O", 0.2799, 0.4741, 0.8926], ["O", 0.432, 0.9739, 0.7301], ["O", 0.9313, 0.3596, 0.2755], ["O", 0.9955, 0.2031, 0.0969], ["O", 0.7139, 0.6866, 0.6602], ["O", 0.233, 0.794, 0.6179], ["O", 0.4932, 0.365, 0.0331], ["Al", 0.2008, 0.2568, 0.7592], ["Al", 0.246, 0.8879, 0.239], ["Al", 0.8862, 0.9916, 0.8706], ["Hf", 0.244, 0.961, 0.7037], ["O", 0.6163, 0.8453, 0.2971], ["O", 0.6692, 0.0973, 0.6484], ["O", 0.8947, 0.1062, 0.3015], ["O", 0.832, 0.4142, 0.4661], ["O", 0.1, 0.8728, 0.782], ["O", 0.8962, 0.6138, 0.2265], ["Al", 0.943, 0.6154, 0.0714], ["Al", 0.862, 0.2497, 0.3832], ["O", 0.3829, 0.2806, 0.3619], ["O", 0.5506, 0.0318, 0.3965], ["Al", 0.2345, 0.3473, 0.2957], ["Hf", 0.9092, 0.376, 0.6381], ["Hf", 0.7103, 0.9157, 0.0374], ["Hf", 0.8214, 0.7655, 0.5308], ["O", 0.2435, 0.2929, 0.1432], ["O", 0.9436, 0.7377, 0.6639], ["O", 0.5022, 0.4203, 0.7805], ["O", 0.8091, 0.6363, 0.9956]]}, "structure_after_r2scan": {"lattice_angstrom": [[10.633, -0.107, -0.036], [-0.107, 11.096, 0.161], [-0.036, 0.161, 11.294]], "sites_fractional": [["O", 0.7933, 0.947, 0.5016], ["Al", 0.3739, 0.7247, 0.5767], ["O", 0.2823, 0.3332, 0.6177], ["O", 0.3259, 0.0195, 0.5327], ["Al", 0.3098, 0.6178, 0.3291], ["O", 0.9401, 0.7319, 0.402], ["Al", 0.5902, 0.5589, 0.7106], ["O", 0.4367, 0.1205, 0.0542], ["O", 0.0779, 0.3664, 0.7042], ["Hf", 0.9968, 0.0303, 0.167], ["O", 0.9166, 0.0397, 0.728], ["Hf", 0.6058, 0.2749, 0.7035], ["O", 0.1764, 0.1292, 0.6694], ["Hf", 0.0759, 0.474, 0.8634], ["O", 0.6693, 0.5797, 0.8447], ["O", 0.9979, 0.4655, 0.0382], ["O", 0.8041, 0.852, 0.8854], ["Hf", 0.6603, 0.6736, 0.2531], ["Al", 0.1437, 0.2169, 0.0431], ["O", 0.6441, 0.5284, 0.1395], ["O", 0.1662, 0.1931, 0.3649], ["Al", 0.4682, 0.8851, 0.3635], ["Al", 0.6423, 0.5995, 0.996], ["O", 0.2791, 0.828, 0.0951], ["Hf", 0.4941, 0.4324, 0.2014], ["O", 0.7134, 0.1932, 0.3798], ["O", 0.7737, 0.0713, 0.9608], ["O", 0.0407, 0.6705, 0.881], ["Al", 0.4116, 0.3698, 0.8952], ["Hf", 0.5217, 0.0159, 0.5754], ["O", 0.1176, 0.2846, 0.9026], ["O", 0.5342, 0.2435, 0.2154], ["Hf", 0.1309, 0.8365, 0.9586], ["O", 0.5811, 0.4021, 0.3676], ["O", 0.6169, 0.7499, 0.0786], ["Hf", 0.6306, 0.2062, 0.0479], ["O", 0.443, 0.6413, 0.7001], ["Hf", 0.4251, 0.0725, 0.889], ["O", 0.7631, 0.3189, 0.0798], ["Hf", 0.7296, 0.0145, 0.3178], ["O", 0.0092, 0.5331, 0.5476], ["Al", 0.6836, 0.4767, 0.4604], ["Hf", 0.2768, 0.1878, 0.5074], ["O", 0.0912, 0.8959, 0.2632], ["O", 0.649, 0.4502, 0.6081], ["O", 0.4948, 0.2084, 0.5483], ["O", 0.7825, 0.2939, 0.7349], ["Hf", 0.3514, 0.1483, 0.2029], ["Hf", 0.1917, 0.483, 0.5743], ["O", 0.4873, 0.6169, 0.2756], ["O", 0.3164, 0.4738, 0.2586], ["O", 0.5318, 0.9265, 0.9559], ["O", 0.6555, 0.0509, 0.1547], ["Al", 0.346, 0.6098, 0.8294], ["O", 0.841, 0.9056, 0.1845], ["O", 0.1861, 0.0753, 0.1181], ["O", 0.1852, 0.5884, 0.7255], ["O", 0.4697, 0.6161, 0.9566], ["O", 0.3193, 0.5991, 0.4913], ["O", 0.0033, 0.9711, 0.9868], ["O", 0.1325, 0.635, 0.3018], ["O", 0.3644, 0.985, 0.2744], ["O", 0.3367, 0.7782, 0.3314], ["Al", 0.9166, 0.3422, 0.12], ["O", 0.9086, 0.2103, 0.5368], ["O", 0.2967, 0.7502, 0.8825], ["Al", 0.552, 0.2381, 0.3838], ["Hf", 0.8325, 0.6769, 0.8109], ["Al", 0.0132, 0.7489, 0.2587], ["O", 0.5763, 0.1951, 0.8664], ["O", 0.9111, 0.5058, 0.7758], ["O", 0.1432, 0.4202, 0.4111], ["O", 0.7136, 0.6291, 0.4231], ["O", 0.339, 0.2346, 0.8389], ["O", 0.0396, 0.7414, 0.0973], ["Al", 0.8328, 0.0781, 0.6053], ["Hf", 0.9852, 0.5233, 0.3689], ["Al", 0.101, 0.7292, 0.7151], ["Hf", 0.4319, 0.7828, 0.0077], ["O", 0.484, 0.8348, 0.5194], ["O", 0.2568, 0.9893, 0.8885], ["O", 0.2809, 0.4712, 0.8885], ["O", 0.4331, 0.9842, 0.7315], ["O", 0.9441, 0.3606, 0.2741], ["O", 0.9906, 0.2054, 0.096], ["O", 0.71, 0.6836, 0.6581], ["O", 0.2349, 0.7952, 0.6248], ["O", 0.4942, 0.3642, 0.0295], ["Al", 0.1944, 0.2576, 0.7578], ["Al", 0.2507, 0.877, 0.2388], ["Al", 0.8861, 0.9973, 0.8694], ["Hf", 0.2394, 0.9634, 0.7044], ["O", 0.6189, 0.8432, 0.3035], ["O", 0.6723, 0.0968, 0.6474], ["O", 0.9029, 0.1048, 0.3024], ["O", 0.8334, 0.4104, 0.456], ["O", 0.0946, 0.8706, 0.7834], ["O", 0.8892, 0.6147, 0.2242], ["Al", 0.9438, 0.6135, 0.0726], ["Al", 0.8734, 0.2481, 0.3823], ["O", 0.3779, 0.2588, 0.3583], ["O", 0.5504, 0.0344, 0.397], ["Al", 0.2222, 0.3399, 0.2998], ["Hf", 0.8998, 0.3822, 0.6343], ["Hf", 0.7144, 0.9169, 0.0397], ["Hf", 0.8202, 0.7638, 0.5284], ["O", 0.2395, 0.2943, 0.1474], ["O", 0.9443, 0.7405, 0.6595], ["O", 0.507, 0.4168, 0.7753], ["O", 0.8102, 0.6379, 0.9925]]}, "run_times": ["r²SCAN and HSE06 on the channel's crystal in our DFT code (8 atoms): 279 s on 16 vCPUs (AMD EPYC).", "melt, quench and vibrations of the glass with PET-MAD, 6 runs (110 atoms): 1,183 to 3,055 s each on 4 vCPUs (AMD EPYC, Intel Xeon).", "r²SCAN relaxation of the glass in our DFT code, 6 runs (110 atoms): 103 to 421 s each on 16 vCPUs (AMD EPYC, Intel Xeon).", "levels of the glass in our DFT code, once with HSE06 and twice with dielectric-dependent PBE0, 6 runs (110 atoms): 289 to 497 s each on 16 vCPUs (AMD EPYC).", "melt and quench of the insulator on the channel with PET-MAD, 10 runs (254 atoms): 557 to 2,826 s each on 16 vCPUs (AMD EPYC, Intel Xeon).", "r²SCAN relaxation of the stack in our DFT code, 10 runs (254 atoms): 331 to 510 s each on 16 vCPUs (AMD EPYC, Intel Xeon)."]}